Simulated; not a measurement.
{"step": "AlH(CH3)2* → Al(CH3)2* + H*", "covered_by": "dmbd*, 3 in the cell, or 1.9 a nm²", "abbreviations": {"dmbd": "2,3-dimethylbutadiene, C6H10"}, "face": "RuAl(100)", "about": "Part of a network of reactions for the thermal atomic layer deposition of RuAl on itself. The slab was cut from the crystal at rev-vdW-DF2's lattice (a = 2.993 Å), and is 8.8 Å thick, with its lowest 57% of atoms held and Al outermost. In rev-vdW-DF2 it had the lowest surface energy of 8 endings of 5 low-index faces that aren't polar, each in its smallest cell, at chemical potentials midway between those of the film's equilibria with its two neighbouring solids. In rev-vdW-DF2's tests of this slab with Cl, CO and an adatom, a finer k-mesh than the energies' moved an energy of adsorption by up to 0.02 eV (0.9%), a wider cell (where the site was the same) by 0.02 eV (0.9%), and more held layers by 0.02 eV (1.2%), where the percentages are of those energies' mean size.", "method": "Plane-wave PAW DFT in our DFT code. rev-vdW-DF2 made the structures and vibrations, from starts that learned potentials proposed, and r²SCAN+rVV10, optB88-vdW and RPBE are single points on those structures. optB88-vdW is close kin to rev-vdW-DF2, so their agreement shows little. RPBE has no dispersion, so it binds large fragments too weakly, to the slab and to each other. A star marks what is adsorbed. Energies are electronic, with no zero-point energy unless they say so. PET-MAD ran with D3 dispersion. The slab is Al72Ru54, with its lowest 72 atoms held, in a cell of 1.61 nm² by 27.5 Å, with a dipole correction. Its k-mesh is 2×2 shifted for structures and 3×3 for energies, which are extrapolated from a Gaussian smearing of 0.2 eV. Each energy had a search for lower electronic states. rev-vdW-DF2's also tested for a magnet, and the other methods have spin only where it found one. In a bond or a structure the slab's atoms are marked (s) and the layer's (l), and z is from the slab's highest atom under the layer alone. Atoms count as bonded within 1.22 times the sum of their covalent radii plus 0.1 Å, and hollows of different stacking aren't told apart. Wavenumbers are with the slab held still, so by the reduced mass the stretch of a bond to one of its atoms is too low, by up to about half where that atom is much the lighter. The layer is held still too, so the stretch of a heavy atom's bond to one of its light atoms can be several times too low. The layer's copies are spectators, and whatever the equation names is added to them. Every structure has that same count, which stay whole on the slab but are arranged anew, and its energy is taken against the layer alone, as its own search arranged it, which needn't be the lowest way. What is added can squeeze the spectators into the rest of a small cell, which can cost more than on a wide face at this coverage. Only a metal atom that is added, bare or in a complex, may bond to spectators, and not if one of its ligands is their like. Any other bond to one counts as another species, and so as another step. Whether such a layer would form, or last at a process's temperature, isn't tested here. Each reactant and product is at its lowest found, in a cell of its own with the whole layer. But AlH(CH3)2* was sought by landing the free molecule, so a lower form may lie behind a barrier. A path may pass through such a form, and the values still count from the given one.", "the_layer_alone_in_rev-vdW-DF2": {"copies_by_their_bonds": {"C to 1 Al (×3)": 2, "C to 1 Al (×2)": 1}}, "search": "The learned potential PET-MAD began 18 scans and 40 guesses with the bonds half made, tried tops in 112 further arrangements of the spectators, and refined the lowest. DFT tried 2 of its lowest paths, and a lower one may exist. Moves between sites, of the spectators too, are taken to be faster than the step.", "known_errors": ["Against 15 barriers of small molecules on Ru, Rh, Ir and NiAl, derived from measurements (three are those of functionals that match molecular beams, one of them RPBE), the mean absolute error was 0.41 eV (46% of the mean size) in rev-vdW-DF2, 0.50 (55%) in r²SCAN+rVV10, 0.35 (39%) in optB88-vdW and 0.16 (18%) in RPBE. On average rev-vdW-DF2 put the 7 from the gas 0.56 eV (77%) too low, the 5 splittings on the surface 0.29 eV (31%) too low and the 3 recombinations 0.28 eV (22%) too high. In rev-vdW-DF2, 29 differences between them of over 0.2 eV (0.87 on average) were 58% off, and 86% had the right sign. So rev-vdW-DF2 missed our pass mark (0.2 eV and 25%, with differences under 50% off and 85% right in sign). RPBE met it. Trends between faces are barely tested. No measured case had a halogen, a precursor or a large ligand, or was on Mo or a silicide.", "In all 26 whole reactions that were checked against tabulated enthalpies (of metal halides, carbonyls and RuO₄), all four methods put the way from the gaseous precursor to the film too far uphill, by a mean 1.6 to 1.9 eV a molecule (47% to 57% of the mean size). Their spread doesn't show this error, and how it's shared among the steps is unknown.", "That check is of clean faces. Among spectators only two values were checked, water's binding among O on Ru and CO's barrier to burning among O on Rh (with 0.44 of a layer, against the measured 0.5), and the mean absolute error was 0.18 eV (20% of the mean size) in rev-vdW-DF2, 0.33 (37%) in r²SCAN+rVV10, 0.18 (21%) in optB88-vdW and 0.27 (30%) in RPBE. These are too few for a pass.", "A lower arrangement may exist. A fragment that is no step's reactant has seldom had such a start.", "Of 161 random states and tops on covered faces, a search twice as long from another seed found one lower by over 0.1 eV for 29 (18%), by 1.12 eV at most, and only a higher one for 25. It found one for 1 of the 2 that had none.", "In 14 random cases with no spin in the narrower cells, VASP's r²SCAN+rVV10 gave the saddles' heights over their two ends within 0.008 eV of this program's on average (1.0% of their mean size), and 0.04 eV at worst."], "outcome": "The top is a saddle that was converged on DFT's forces, with a negative curvature along its mode. DFT relaxations from its two sides gave the structures before and after it. Those could stop at 0.05 eV/Å, so either may be a shelf and no true minimum.", "top_above_the_reactants_eV": {"covered": {"rev-vdW-DF2": 1.28, "r²SCAN+rVV10": 1.33, "optB88-vdW": 1.34, "RPBE": 1.31, "range": "0.06 eV, 5% of their mean size (0.06 eV without RPBE)"}, "clean": {"rev-vdW-DF2": 1.08, "r²SCAN+rVV10": 1.28, "optB88-vdW": 1.05, "RPBE": 1.0}}, "top_above_the_free_molecule_eV": {"covered": {"rev-vdW-DF2": -0.49, "r²SCAN+rVV10": -0.69, "optB88-vdW": -0.46, "RPBE": 0.61, "range": "1.30 eV, 231% of their mean size (0.23 eV without RPBE)", "signs": "differ, but only by RPBE's"}, "clean": {"rev-vdW-DF2": -0.91, "r²SCAN+rVV10": -0.96, "optB88-vdW": -0.92, "RPBE": -0.28}}, "top_above_the_products_eV": {"covered": {"rev-vdW-DF2": 0.93, "r²SCAN+rVV10": 1.17, "optB88-vdW": 0.87, "RPBE": 0.8, "range": "0.37 eV, 39% of their mean size (0.30 eV without RPBE)"}, "clean": {"rev-vdW-DF2": 0.23, "r²SCAN+rVV10": 0.22, "optB88-vdW": 0.24, "RPBE": 0.24}}, "reaction_energy_eV": {"covered": {"rev-vdW-DF2": 0.35, "r²SCAN+rVV10": 0.16, "optB88-vdW": 0.47, "RPBE": 0.51, "range": "0.35 eV, 94% of their mean size (0.31 eV without RPBE)", "signs": "agree"}, "clean": {"rev-vdW-DF2": 0.85, "r²SCAN+rVV10": 1.06, "optB88-vdW": 0.81, "RPBE": 0.76}}, "rise_of_the_top_from_the_clean_face_eV": {"rev-vdW-DF2": 0.42, "r²SCAN+rVV10": 0.26, "optB88-vdW": 0.46, "RPBE": 0.89, "range": "0.63 eV, 124% of their mean size (0.20 eV without RPBE)", "signs": "agree"}, "entrance": "PET-MAD pressed the molecule through the layer onto the slab and lifted it off in several ways, and DFT relaxed only the highest point of the lowest one or two, with the height of its centre held and springs that keep its bonds from stretching far, which can raise it. A point whose layer then moved by over 0.8 Å is passed over, so the easiest way in may be lower. It lay 3.0 Å from the slab, and at -0.61 eV against the free molecule in rev-vdW-DF2. So no clear barrier over the gas was seen, but the potential may hide one further in. The layer moved by up to 0.5 Å in that relaxation, so a point further in may lie higher.", "rates": {"about": "By transition-state theory, at kT/h over the highest in free energy of the top and the two sides, with no tunnelling, diffusion or count of equivalent paths. Where two fragments meet, a constant is per site, and is to be multiplied by both coverages. The adsorbate's atoms vibrate harmonically on a rigid slab, with imaginary modes and those under 50 cm⁻¹ raised to that, which understates the entropy of what is loosely bound. They leave out the layer's own vibrations and the entropy of its arrangements.", "°C": [200, 300, 400], "forward": {"rev-vdW-DF2_zero_point_change_to_the_top_eV": -0.09, "rev-vdW-DF2_prefactor_over_the_top_at_300_°C_per_s": "2.0e+13", "log10_rate_constant_per_s": {"rev-vdW-DF2": [0.5, 2.8, 4.4], "r²SCAN+rVV10": [0.0, 2.4, 4.1], "optB88-vdW": [-0.1, 2.3, 4.0], "RPBE": [0.2, 2.6, 4.2], "range": [0.6, 0.5, 0.4], "range_without_RPBE": [0.6, 0.5, 0.4]}}, "backward": {"rev-vdW-DF2_zero_point_change_to_the_top_eV": -0.09, "rev-vdW-DF2_prefactor_over_the_top_at_300_°C_per_s": "3.5e+13", "log10_rate_constant_per_s": {"rev-vdW-DF2": [4.5, 6.2, 7.3], "r²SCAN+rVV10": [2.0, 4.1, 5.6], "optB88-vdW": [5.2, 6.7, 7.8], "RPBE": [5.9, 7.3, 8.3], "range": [3.9, 3.2, 2.7], "range_without_RPBE": [3.2, 2.6, 2.2]}}, "from_the_gas": {"about": "Of an ideal gas that is trapped at every collision, and then either leaves or takes this step, on 15 sites a nm². It assumes a free way to where the path begins, which may be a ready hole in the layer, so the real chance may be orders of magnitude lower.", "collisions_per_site_and_s_at_10_Pa": [11000.0, 9600.0, 8900.0], "log10_chance_per_collision_if_the_way_in_is_free": {"rev-vdW-DF2": [-0.6, -1.2, -1.8], "r²SCAN+rVV10": [0.0, -0.1, -0.5], "optB88-vdW": [-0.9, -1.5, -2.0], "RPBE": [-12.2, -10.9, -10.0], "range": [12.2, 10.8, 9.5], "range_without_RPBE": [0.9, 1.4, 1.5]}}}, "in_rev-vdW-DF2": {"apart": {"AlH(CH3)2*": "Al to 4 Al and 1 Ru; C to 1 Al; H to 1 Al", "Al(CH3)2*": "Al to 4 Al and 1 Ru; C to 1 Al; Al to a spectator's C", "H*": "H to 1 Ru"}, "along_the_path": {"before": {"eV_against_the_top_on_the_structures_mesh": -1.28, "parting_Al1–H10_Å": 1.71, "bonded": "Al to 4 Al and 1 Ru; C to 1 Al; H to 1 Al"}, "top": {"eV_against_the_top_on_the_structures_mesh": 0.0, "parting_Al1–H10_Å": 2.17, "bonded": "Al to 4 Al and 1 Ru; C to 1 Al; H to 1 Al"}, "after": {"eV_against_the_top_on_the_structures_mesh": -0.71, "parting_Al1–H10_Å": 3.2, "bonded": "Al to 4 Al and 1 Ru; C to 1 Al; H to 1 Ru"}}, "at_the_top": {"bonds_to_the_slab_Å": {"Al1–Al(s)": [2.57, 2.6, 2.9, 2.97], "Al1–Ru(s)": [2.63], "C2–Al(s)": [2.33], "H10–Al(s)": [1.75]}, "own_bonds_Å": {"Al1–C2": 2.07, "Al1–C6": 1.99}, "bader_charge_e": -0.37, "bader_charges_e": {"Al1": 1.86, "C2": -0.86, "C6": -0.71}, "work_function_eV": {"the_layer_alone": 3.53, "with_it": 3.56}, "wavenumbers_cm-1": "1024i 75 84 114 152 170 185 218 232 266 493 541 597 608 632 665 754 1174 1210 1301 1372 1382 1387 1394 2905 2909 2963 2979 2982 2984", "to_the_nearest_spectators_Å": ["H10–H(l) 2.31", "H5–H(l) 2.44", "H3–C(l) 2.71"], "structure_Å": "Al1 0.00 0.00 1.29; C2 -0.44 -1.83 2.16; H3 -0.47 -2.90 1.91; H4 -1.42 -1.63 2.62; H5 0.33 -1.77 2.94; C6 -0.03 1.27 2.82; H7 -0.99 1.20 3.37; H8 0.78 1.02 3.53; H9 0.11 2.33 2.55; H10 1.75 -1.12 0.68; Ru(s) -0.29 0.17 -1.32; Al(s) -0.26 2.41 -0.31; Al(s) 2.01 0.29 -0.34; Al(s) -2.50 0.19 -0.29; Al(s) -0.39 -2.08 -0.16; H(l) 3.37 -0.96 2.31; H(l) 1.73 -3.74 2.59; C(l) -2.58 -4.61 1.94"}}, "notes": ["Some of the clean face's values are from a cell of another width."], "doubts": ["Some of these results are doubtful; see the notes after them."], "notes_on_the_results": {"doubts": ["Al(CH3)2* had the program's warning on its electronic state: density in vacuum."]}, "run_times": ["a search for a fragment's layers with the learned potential PET-MAD (270 atoms): 7,916 s on 16 vCPUs (AMD EPYC).", "anneals by molecular dynamics, and relaxations with a learned potential, and not DFT (174 atoms): 69 s on one shared H100.", "relaxations with a learned potential, and not DFT (174 atoms): 2 s on one shared H100.", "rev-vdW-DF2 relaxation of a slab in our DFT code, 4 runs (174 atoms): 307 to 465 s each on 16 vCPUs (AMD EPYC).", "rev-vdW-DF2 single point on a slab in our DFT code, with a search for lower electronic states, 3 runs (174 to 184 atoms): 55 to 382 s each on 16 vCPUs (AMD EPYC).", "a search for a fragment's poses with the learned potential PET-MAD (136 atoms): 1,390 s on 16 vCPUs (Intel Xeon).", "a search for a step's saddles with the learned potential PET-MAD, 2 runs (136 to 184 atoms): 1,765 to 3,116 s each on 16 vCPUs (AMD EPYC, Intel Xeon).", "a search for a fragment's poses among spectators with the learned potential PET-MAD (184 atoms): 1,439 s on 16 vCPUs (AMD EPYC).", "rev-vdW-DF2 search for a saddle and its ends in our DFT code, with the learned potential PET-MAD choosing the steps (184 atoms): 1,687 s on 16 vCPUs (Intel Xeon).", "r²SCAN+rVV10 single point on a slab in our DFT code, with a search for lower electronic states, 2 runs (174 to 184 atoms): 217 to 285 s each on 16 vCPUs (AMD EPYC).", "optB88-vdW single point on a slab in our DFT code, with a search for lower electronic states, 2 runs (174 to 184 atoms): 110 to 126 s each on 16 vCPUs (AMD EPYC).", "RPBE single point on a slab in our DFT code, with a search for lower electronic states, 2 runs (174 to 184 atoms): 67 to 84 s each on 16 vCPUs (AMD EPYC).", "rev-vdW-DF2 force constants of an adsorbate by finite differences in our DFT code, 2 runs (184 atoms): 887 to 2,694 s each on 16 vCPUs (AMD EPYC, Intel Xeon)."]}